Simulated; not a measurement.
{"formula": "Ag2ZnSiSe4", "space_group": "I-4", "property": "point defect", "of": {"defect": "Ag on Zn's site"}, "method": {"name": "r²SCAN supercell at one k-point, searched from several starting structures in PBEsol, corrected for its size, and set against HSE06's band edges", "program": "VASP 6.6.1, with our DFT code for the band edges and the permittivity, and pydefect 0.10.1 for the correction", "known_error": "This sort of defect wasn't checked systematically, but donors' levels deeper than 0.1 eV were 0.4 eV from measured ones on average, and anion vacancies' 0.6 eV; formation energies were 0.5 eV off for Schottky and Frenkel pairs, nearly all in halides, and a like calculation of neutral oxygen vacancies was 0.8 eV off."}, "notes": ["Charges from +3 to −3 were calculated, in a supercell of 48 atoms whose images lie 10.9 Å apart. There, at one mean-value k-point, away from Γ, VASP relaxed 21 defect structures with PBEsol, and then, with r²SCAN, the best at each charge that the defect held. A relaxation stops, often at its first step in the second functional, once it is predicted to gain under 4 meV more in the first or 8 meV in the second, and that gain is counted. One that runs out of steps may have up to 50 meV left. The size correction (after Kumagai and Oba) uses a static permittivity of 9.5 to 10.0 by axis.", "Where Ag has a partly filled d or f shell, its levels are less sure, since r²SCAN misplaces such a shell.", "Only the nearest neighbours are listed, so longer bonds may be left out.", "The remaining notes are on the crystal's structure and ground state.", "r²SCAN puts Cu's and Ag's filled d levels too high, so such a compound's gap is typically 0.6 to 1.1 eV too narrow, and can close."], "caution": "Some of these results are doubtful; see the notes after them.", "structure": {"cell": {"a": 5.981, "c": 10.79}, "sites": [["Ag", "2a", 0, 0, 0], ["Ag", "2c", 0, 0.5, 0.25], ["Zn", "2b", 0, 0, 0.5], ["Si", "2d", 0, 0.5, 0.75], ["Se", "8g", 0.2096, 0.2645, 0.6295]], "relaxed_in": "r²SCAN", "starting_structure": "a calculated one, made by putting other elements into a structure from the Materials Project or the Crystallography Open Database and relaxing it with the learned potential PET-OMat"}, "values": {"host_band_gap_eV": 1.97, "stable_charges": [0, -1], "transition_levels": [{"charges": "0/-1", "above_valence_band_eV": 0.34, "below_conduction_band_eV": 1.63}], "formation_energy_with_fermi_level_at_valence_band_top_eV": {"0": 0.79, "-1": 1.13}, "formation_energy_with_fermi_level_in_mid_gap_eV": 0.15, "growth_for_these_energies": {"favours_the_defect": "most", "chemical_potentials_from_elements_at_0_K_eV": {"Ag": -0.27, "Zn": -1.7}, "in_equilibrium_with": ["the phases into which the crystal would decompose, in its place", "elemental Se", "solid Ag₈SiSe₆ from Alexandria", "solid SiSe₂ (structure by analogy)"]}, "opposite_growth": {"chemical_potentials_from_elements_at_0_K_eV": {"Ag": 0.0, "Zn": -1.16}, "in_equilibrium_with": ["the phases into which the crystal would decompose, in its place", "elemental Ag", "solid ZnSe from the Materials Project", "solid SiSe₂ (structure by analogy)"], "adds_to_formation_energy_eV": 0.27}, "unpaired_electrons": {"0": 1, "-1": 0}}, "ground_state": {"method": "r²SCAN", "program": "our DFT code", "energy_above_hull_meV_per_atom": 6, "magnetic_order": "none"}, "notes_on_the_results": {"notes": ["Aligned by the mean electrostatic potential, HSE06's valence-band top lies 0.38 eV below r²SCAN's, and its conduction-band bottom 0.21 eV above r²SCAN's, whose gap is 1.38 eV with the supercell's settings. Unless it is said below, a deep level stays put while those edges move, so its depth changes by that edge's shift.", "At a charge of 0 the hole has a wide orbital made of the band's own states, so that hole's energy is counted from the valence-band top, and moves with it from r²SCAN to HSE06.", "At a charge of −1, it has 4 Se at 2.60 Å, where Zn had 4 Se at 2.45 Å. At a charge of 0, with one unpaired electron, it has 4 Se at 2.57 to 2.63 Å, where Zn had 4 Se at 2.45 Å.", "These energies put the crystal 6 meV per atom above its competing phases of other formulas, which is within the functional's error, so it is taken as level with them, which narrows the chemical potentials' range or fixes them.", "The following capture's numbers are only for information, and aren't settled, since a carrier has a wide orbital, which so small a cell confines. At a charge of 0 the defect can capture an electron from the conduction-band bottom, which frees 1.63 eV. The atoms then move, by 2.3 amu^½ Å in mass-weighted distance, and give 0.10 eV to phonons, so the emission peaks at 1.53 eV. Of that relaxation, 0.06 eV is the correction for the cell's size, mostly for the ions' polarisation beyond it. The motion and its forces are only those within the cell. They relax too little within the cell for the phonons' energy to be told from noise, but by a classical estimate the band is 0.17 eV wide at half its height at 300 K. As it came, that energy is 32 meV, for a Huang–Rhys factor of 3.0, which is only for information. The two states' parabolas cross 6.0 eV up, which is the classical barrier to capture without light. Any error in HSE06's gap passes into these energies.", "With the Fermi level at the valence-band top, the formation energy is 1.75 eV at a charge of +3, 1.15 eV at +2 and 0.80 eV at +1. By these runs those charges are never stable, and in a larger cell the defect may not keep them.", "With the Fermi level less than 0.84 eV below the conduction-band bottom its energy is below zero, so it would form until it had pushed the Fermi level back."]}, "run_times": {"this_property": ["Our DFT code, r²SCAN single point (8 atoms, 4×4×4 k-mesh): 10 s on 4 vCPUs (AMD EPYC).", "Our DFT code, HSE06 single point with band energies (8 atoms, 75 k-points, bands at 2 k-points): 57 s on 16 vCPUs (AMD EPYC).", "Our DFT code, r²SCAN single point with band energies (8 atoms, 5×5×5 k-mesh, bands at 4 k-points): 11 s on 4 vCPUs (AMD EPYC).", "Our DFT code, r²SCAN DFPT Γ-point phonons, permittivity and Born charges with their ground state (8 atoms, 128 k-points, further k-points of its own for the field's response): 70 s on 16 vCPUs (AMD EPYC).", "pydefect, finite-size charge corrections, 28 runs: 1 to 2 s each on 4 vCPUs (AMD EPYC), summing to 54 s.", "Its runs, timed or not, include those on the perfect crystal, and any on an element, but not those behind its hull of competing phases."]}}